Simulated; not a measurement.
{"formula": "Rb4Th2(P2Se6)3", "space_group": "P-1", "property": "point defect", "of": {"defect": "Br on Se's site", "site": ["Se", "2i", 0.2734, 0.0296, 0.9793]}, "method": {"name": "r²SCAN+rVV10 supercell at one k-point, searched from several starting structures in PBEsol, corrected for its size, and set against HSE06's band edges", "program": "VASP 6.6.1, with our DFT code for the band edges and the permittivity, and pydefect 0.10.1 for the correction"}, "notes": ["Only the nearest neighbours are listed, so longer bonds may be left out.", "The remaining notes are on the crystal's structure and ground state.", "A measured crystal that otherwise matches it is reported with a distortion to a lower symmetry, which the calculated one lacks.", "The gap in r²SCAN+rVV10 is typically 20 to 30% too narrow, by our tests."], "caution": "Some of these results are doubtful; see the notes after them.", "values": {"host_band_gap_eV": 2.33, "stable_charges": [1, -1], "transition_levels": [{"charges": "+1/-1", "above_valence_band_eV": 1.12, "below_conduction_band_eV": 1.22}], "formation_energy_with_fermi_level_at_valence_band_top_eV": {"+1": -0.09, "0": 1.14, "-1": 2.15}, "formation_energy_with_fermi_level_in_mid_gap_eV": 0.98, "growth_for_these_energies": {"favours_the_defect": "most", "chemical_potentials_from_elements_at_0_K_eV": {"Br": -1.08, "Se": -0.18}, "in_equilibrium_with": ["Br₂ gas at 1000 K and 1 bar", "elemental P", "solid Rb₂ThBr₆ from our own calculations"]}, "capture_of_a_carrier": {"charge_before": 0, "captures": "hole", "zero_phonon_line_eV": 1.23, "relaxation_energy_eV": 0.76, "mean_phonon_energy_meV": 14, "huang_rhys_factor": 54.8, "classical_barrier_to_nonradiative_capture_eV": 0.07, "emission_peak_if_radiative_eV": 0.48, "emission_width_at_300_K_eV": 0.47}}, "structure": {"cell": {"a": 10.3, "b": 10.546, "c": 16.693, "alpha": 90.4, "beta": 107.74, "gamma": 91.85}, "sites": [["Rb", "2i", 0.0239, 0.2521, 0.0321], ["Rb", "2i", 0.2585, 0.3186, 0.3705], ["Rb", "2i", 0.296, 0.8296, 0.6522], ["Rb", "2i", 0.4541, 0.7394, 0.9597], ["Th", "2i", 0.1948, 0.7755, 0.2784], ["Th", "2i", 0.2266, 0.2813, 0.6705], ["P", "2i", 0.0444, 0.9579, 0.7739], ["P", "2i", 0.0704, 0.5764, 0.4906], ["P", "2i", 0.2154, 0.085, 0.8512], ["P", "2i", 0.2739, 0.5695, 0.1218], ["P", "2i", 0.4599, 0.4948, 0.2152], ["P", "2i", 0.4911, 0.9285, 0.4466], ["Se", "2i", 0.0053, 0.9419, 0.351], ["Se", "2i", 0.0126, 0.2454, 0.4858], ["Se", "2i", 0.0313, 0.5647, 0.3518], ["Se", "2i", 0.0996, 0.7644, 0.7789], ["Se", "2i", 0.1105, 0.2711, 0.8271], ["Se", "2i", 0.1139, 0.0019, 0.1673], ["Se", "2i", 0.1237, 0.5171, 0.1871], ["Se", "2i", 0.2448, 0.4886, 0.0001], ["Se", "2i", 0.2734, 0.0296, 0.9793], ["Se", "2i", 0.2725, 0.5155, 0.5657], ["Se", "2i", 0.2945, 0.1129, 0.5379], ["Se", "2i", 0.2959, 0.7768, 0.1279], ["Se", "2i", 0.3574, 0.4507, 0.8195], ["Se", "2i", 0.3692, 0.7668, 0.4687], ["Se", "2i", 0.3741, 0.0831, 0.7886], ["Se", "2i", 0.3789, 0.0112, 0.3269], ["Se", "2i", 0.4181, 0.2947, 0.2186], ["Se", "2i", 0.468, 0.6175, 0.3277]], "relaxed_in": "r²SCAN+rVV10", "starting_structure": "a measured one from the Crystallography Open Database"}, "ground_state": {"method": "r²SCAN+rVV10", "program": "our DFT code", "energy_above_hull_meV_per_atom": 0, "magnetic_order": "none"}, "notes_on_the_results": {"notes": ["Charges from +1 to −1 were calculated, in a supercell of 60 atoms whose images lie 10.3 Å apart. There, at one mean-value k-point, away from Γ, VASP relaxed 13 defect structures with PBEsol, and then, with r²SCAN+rVV10, the best at each charge that the defect held. A relaxation stops, often at its first step in the second functional, once it is predicted to gain under 4 meV more in the first or 8 meV in the second, and that gain is counted. One that runs out of steps may have up to 50 meV left. The size correction (after Kumagai and Oba) uses a static permittivity of 9.2 to 11.9 by axis. Of three sites it is on the one that is lowest at a charge of +1, by 0.39 and 0.46 eV in PBEsol. Its other charges were started only there, and on another site its levels may differ. Of the 36 sites that Se has, only three were calculated.", "Aligned by the mean electrostatic potential, HSE06's valence-band top lies 0.29 eV below r²SCAN+rVV10's, and its conduction-band bottom 0.26 eV above r²SCAN+rVV10's, whose gap is 1.78 eV with the supercell's settings. These values leave out spin–orbit coupling, which hardly changes the ground state's gap. Unless it is said below, a deep level stays put while those edges move, so its depth changes by that edge's shift.", "The level (+1/−1) takes more than one electron at once (negative U), and there the charge 0 lies 0.11 eV higher.", "At a charge of +1, it has 1 P at 2.27 Å, where Se had 1 P at 2.13 Å. At a charge of −1, it has 4 Se at 3.17 to 3.85 Å, 1 P at 3.28 Å and 2 Rb at 3.33 to 3.53 Å, where Se had 1 P at 2.13 Å, and lies 1.2 Å off the site.", "At a charge of 0 the defect can capture a hole from the valence-band top, which frees 1.23 eV. The atoms then move, by 6.5 amu^½ Å in mass-weighted distance, and give 0.76 eV to phonons, so the emission peaks at 0.48 eV. Of that relaxation, 0.07 eV is the correction for the cell's size, mostly for the ions' polarisation beyond it. The motion and its forces are only those within the cell. By the forces that set off that motion, the phonons' mean energy is 14 meV, and so the Huang–Rhys factor is 55. That makes the band 0.24 eV wide at half its height in the cold, and 0.47 eV at 300 K. The two states' parabolas cross 0.07 eV up, which is the classical barrier to capture without light. Any error in HSE06's gap passes into these energies. This capture is at the level (+1/0), 1.23 eV above the valence-band top and 1.10 eV below the conduction-band bottom. That isn't among the levels above, since the state at a charge of 0 misses being stable by 0.11 eV where it comes nearest. In that state, with one unpaired electron and 62% of the atoms' spin on one Br and one P, it has 1 P at 2.65 Å, where Se had 1 P at 2.13 Å, and lies 0.4 Å off the site. Stiff modes rule the phonons' mean energy, so the Huang–Rhys factor is a lower bound. The hole is taken from its band's edge, though by this method it first traps itself in this crystal, by perhaps 0.20 eV, which would lower the zero-phonon line by as much. In our tests in GaN, this method's emission peaks were 0.15 to 0.9 eV too low.", "Much of the conduction-band bottom lies on Th, whose 5f levels r²SCAN+rVV10 misplaces, so the defect's levels are less sure than usual.", "Br₂ is taken as no richer than at 1000 K and 1 bar, and all else is at 0 K. With the Fermi level less than 0.09 eV above the valence-band top, or less than 0.19 eV below the conduction-band bottom, its energy is below zero, so it would form until it had pushed the Fermi level back.", "The remaining notes are on the crystal's structure and ground state.", "The crystal's relaxation began in space group P1 with 60 atoms in the primitive cell, and ended within 0.03 Å of the higher symmetry of space group P-1."], "on_the_method": {"known_error": "Twenty donors' levels were 0.15 eV from measured ones on average, but the seven deeper than 0.1 eV were 0.4 off and the worst 1.4; formation energies were 0.5 eV off for Schottky and Frenkel pairs, nearly all in halides, and a like calculation of neutral oxygen vacancies was 0.8 eV off."}}, "run_times": {"this_property": ["Our DFT code, r²SCAN single point (60 atoms, 9 k-points): 5 s on one H100 GPU.", "Our DFT code, r²SCAN single point (60 atoms, 24 k-points): 73 s on 16 vCPUs (Intel Xeon).", "Our DFT code, r²SCAN single point with band energies, 4 runs (60 atoms): from 32 s (12 k-points, bands at 4 k-points) to 3.4 min (9 k-points, bands at 15 k-points) on 16 vCPUs (AMD EPYC), summing to 7.5 min.", "Our DFT code, HSE06 single point with band energies (60 atoms, 4 k-points, bands at 3 k-points): 37 min on 32 vCPUs (AMD EPYC).", "Our DFT code, r²SCAN DFPT Γ-point phonons, permittivity and Born charges with their ground state (60 atoms, 12 k-points, further k-points of its own for the field's response): 35 s on one H100 GPU.", "pydefect, finite-size charge corrections, 41 runs: 2 to 5 s each on 4 vCPUs, summing to 2.1 min.", "Its runs, timed or not, include those on the perfect crystal, and any on an element, but not those behind its hull of competing phases."]}}